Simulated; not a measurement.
{"formula": "ZrS2", "space_group": "P-3m1", "property": "point defect", "of": {"defect": "interstitial S"}, "method": {"name": "DD-RSH-CAM supercell at one k-point, with the atoms held where r²SCAN+rVV10 left them after a search in PBEsol, and corrected for its size", "program": "VASP 6.6.1, with our DFT code for the band gap and the permittivities, and pydefect 0.10.1 for the correction", "known_error": "This sort of defect wasn't checked systematically, but donors' levels deeper than 0.1 eV were 0.4 eV from measured ones on average, and anion vacancies' 0.2 eV."}, "notes": ["Charges from +2 to −2 were calculated, in a supercell of 54 atoms whose images lie 11.0 Å apart. There, at one k-point, VASP relaxed 19 defect structures with PBEsol, and then, with r²SCAN+rVV10, the best at each charge that the defect held. A relaxation stops, often at its first step in the second functional, once it is predicted to gain under 4 meV more in the first or 8 meV in the second, and that gain is counted. One that runs out of steps may have up to 50 meV left. The size correction (after Kumagai and Oba) uses a static permittivity of 6 to 43 by axis.", "Only the nearest neighbours are listed, so longer bonds may be left out.", "The remaining notes are on the crystal's structure and ground state.", "The gap in r²SCAN+rVV10 is typically 20 to 30% too narrow, by our tests."], "caution": "Some of these results are doubtful; see the notes after them.", "structure": {"cell": {"a": 3.674, "c": 5.86}, "sites": [["Zr", "1a", 0, 0, 0], ["S", "2d", "1/3", "2/3", 0.2462]], "relaxed_in": "r²SCAN+rVV10", "starting_structure": "a calculated one from the Materials Project"}, "values": {"host_band_gap_eV": 1.85, "stable_charges": [2, 0, -2], "transition_levels": [{"charges": "+2/0", "above_valence_band_eV": 0.58, "below_conduction_band_eV": 1.27}, {"charges": "0/-2", "above_valence_band_eV": 1.84, "below_conduction_band_eV": 0.0}]}, "ground_state": {"method": "r²SCAN+rVV10", "program": "our DFT code", "energy_above_hull_meV_per_atom": 0, "magnetic_order": "none"}, "notes_on_the_results": {"notes": ["VASP then ran DD-RSH-CAM on five of the defect's structures and on the perfect cell, with the atoms held. Those are the states that were stable in r²SCAN or might become so, and the hybrid hasn't tested any other charge. The valence-band top is the perfect cell's highest level, moved by r²SCAN's step from its k-point to the true top, and the gap of 1.8 eV is DD-RSH-CAM's by our DFT code. DD-RSH-CAM's share of exact exchange falls from 100% at short range to 12% at long range, which is the inverse of the crystal's electronic permittivity, and is half way between at 0.4 Å. Where a band edge is made of d levels whose shell isn't full, DD-RSH-CAM's gap can be far too wide: by 1 to 3 eV in the monoxides from MnO to NiO (Liu et al., 2020, J. Phys.: Condens. Matter 32, 015502). In our tests it is 0.7 eV too wide in TiO₂, whose shell is empty, and in LiCoO₂, whose cobalt has no moment, it is 6.5 eV where HSE06 gives 4.2.", "As the Fermi level rises through the gap, the defect's charge goes from +2 to 0, then −2. (+2/0) lies 0.58 eV above the valence-band top and 1.27 eV below the conduction-band bottom. It takes more than one electron at once (negative U), and there the charge +1 lies 0.52 eV higher. (0/−2) lies 1.84 eV above the valence-band top and 0.00 eV below the conduction-band bottom. It takes more than one electron at once (negative U), and there the charge −1 lies 0.72 eV higher.", "Counting from the valence-band top, the study from r²SCAN+rVV10's energies, in HSE06's gap of 1.7 eV, has (+2/0) at 0.47 eV; (0/−2) at 1.64 eV. That puts (+2/0) 1.20 eV and (0/−2) 0.04 eV below HSE06's conduction-band bottom.", "At a charge of −2, it has 2 Zr at 2.41 Å and 6 S at 2.86 to 2.91 Å. At a charge of 0, it has 1 S at 2.08 Å, and one S atom has moved 1.1 Å away from it. At a charge of +2, it has 2 S at 2.03 to 2.13 Å.", "At a charge of +2 at least one starting structure didn't settle, or rearranged the whole cell, and is left out. So near the conduction-band bottom, and at so high a charge, (0/−2) may not lie in the gap at all, given the error of the correction for the cell's size.", "The level (0/−2) lies so near the conduction-band bottom that the charge −2 may not be stable."]}, "run_times": {"this_property": ["Our DFT code, r²SCAN DFPT permittivity and Born charges with their ground state (3 atoms, 288 k-points, 288-point k-mesh for the field's response in a reduced basis): 66 s on 4 vCPUs (AMD EPYC).", "Our DFT code, RPA@r²SCAN dielectric matrix at one q-point with its ground state (3 atoms, 9 k-points, 615 empty bands, 150 eV screening cutoff): 3 s on 4 vCPUs (AMD EPYC).", "Our DFT code, DD-RSH-CAM single point (3 atoms, 288 k-points): 10 s on 16 vCPUs (AMD EPYC).", "Our DFT code, DD-RSH-CAM's screened stand-in single point with band energies (3 atoms, 288 k-points, bands at 3 k-points): 61 s on 16 vCPUs (Intel Xeon).", "Our DFT code, r²SCAN single point, 2 runs (3 atoms): 1 s (144 k-points) and 2 s (700 k-points) on 4 vCPUs (AMD EPYC).", "Our DFT code, r²SCAN single point with band energies, 3 runs (3 atoms): from 2 s (144 k-points, bands at 127 k-points) to 2 s (288 k-points, bands at 4 k-points) on 4 vCPUs (AMD EPYC), summing to 6 s.", "Our DFT code, HSE06 single point with band energies (3 atoms, 288 k-points, bands at 3 k-points): 45 s on 16 vCPUs (AMD EPYC).", "Our DFT code, r²SCAN DFPT Γ-point phonons, permittivity and Born charges with their ground state (3 atoms, 288 k-points, 288-point k-mesh for the field's response in a reduced basis): 54 s on 4 vCPUs (AMD EPYC).", "pydefect, finite-size charge corrections, 21 runs: 2 to 3 s each on 4 vCPUs (AMD EPYC), summing to 54 s.", "Its runs, timed or not, include those on the perfect crystal, and the semilocal search for the defect's structures."]}}